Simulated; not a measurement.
{"formula": "ZrCrSi2", "space_group": "Immm", "property": "orbital make-up of the electronic states", "method": {"name": "r²SCAN, with Löwdin's projections of the states", "program": "our DFT code", "known_error": "In our tests on 61 crystals, our DFT code and VASP agreed within 0.05 eV on a centre and 1 point on a share nine times in ten, but another choice of orbitals often changes a share by 10 to 60% of itself, and typically moves a centre by 0.1 eV, or by 0.3 for an early metal's d and 0.7 for a metal's p."}, "notes": ["Our DFT code projects the states on free atoms' orbitals, made orthogonal by Löwdin's method, and our own script averages over energy, so counts and shares are approximate.", "A shell's centre is the mean energy of the middle 80% of its filled states, over all its element's atoms, and its marks are the means around their 10% and 90% points. Its count includes its share of the bonds, so a formally empty shell has one too.", "Energies are from the Fermi level, and states are counted down to −17 eV. A shell may have gaps between its marks, so its centre is a mean and needn't be a level. Weight in a distant band can pull a mark far out, and the centre too.", "Densities of states are of both spins, and are converged to about 5%, except beside narrow peaks and in dips. Those at the Fermi level are averaged over about 0.1 eV, so beside a steep edge they take in its tail.", "The rest of the states lies in shells that aren't named, such as most elements' outer s, or in no orbital, as between the atoms. Most metals' empty p shells aren't projected on, so their neighbours' counts and shares take in part of that weight.", "The remaining notes are on the crystal's structure and ground state.", "r²SCAN puts the magnetic metals Cr, Fe and Co too low in energy beside many of their compounds, so one that has been made can seem unstable, most of all where that element is among its competing phases.", "r²SCAN can give a metal moments that are too large, or that the real one lacks, and can choose the wrong order."], "values": {"filled_shells": {"Zr 4d": {"electrons_per_atom": 3.2, "centre_eV": -2.68, "lower_mark_eV": -6.8, "upper_mark_eV": -0.6}, "Cr 3d": {"electrons_per_atom": 5.3, "centre_eV": -2.15, "lower_mark_eV": -4.9, "upper_mark_eV": -0.5}, "Si 3p": {"electrons_per_atom": 2.8, "centre_eV": -3.62, "lower_mark_eV": -7.6, "upper_mark_eV": -1.3}}, "states_at_the_fermi_level_per_eV_per_atom": 0.38, "mean_states_per_eV_per_atom_in_ranges_from_the_fermi_level": {"−1.5 to 0 eV": 0.56, "−0.3 to 0 eV": 0.47, "0 to 0.3 eV": 0.4, "0 to 1.5 eV": 0.64}, "shares_at_the_fermi_level_percent": {"Cr 3d": 47, "Zr 4d": 32, "Si 3p": 14, "the rest": 7}, "states_at_the_fermi_level_per_eV_per_atom_of_its_element": {"Zr 4d": 0.48, "Cr 3d": 0.73, "Si 3p": 0.11}}, "structure": {"cell": {"a": 5.133, "b": 8.001, "c": 17.558}, "sites": [["Zr", "4i", 0, 0, 0.1405], ["Zr", "8l", 0, 0.2564, 0.4076], ["Cr", "4g", 0, 0.2505, 0], ["Cr", "8k", 0.25, 0.25, 0.25], ["Si", "4e", 0.254, 0, 0], ["Si", "4f", 0.2548, 0.5, 0], ["Si", "4i", 0, 0, 0.3004], ["Si", "4j", 0.5, 0, 0.2047], ["Si", "8l", 0, 0.3517, 0.1344]], "relaxed_in": "r²SCAN", "starting_structure": "a guess, made by putting other elements into another crystal's structure, and relaxing or resizing it with learned potentials"}, "ground_state": {"method": "r²SCAN", "program": "our DFT code", "energy_above_hull_meV_per_atom": 37, "magnetic_order": "antiferromagnetic"}, "notes_on_the_results": {"notes": ["Within 1.5 eV of the Fermi level the density of states, per eV and atom and averaged over about 0.1 eV, is highest (0.92) at +0.95 eV. Within 1.5 eV of the Fermi level it is lowest (0.37) at +0.05 eV."]}, "run_times": {"this_property": ["Our DFT code, r²SCAN single point with density of states (24 atoms, 7×7×7 k-mesh, 13×13×13 k-mesh for the density of states, spin-polarised): 9.0 min on 16 vCPUs (Intel Xeon)."]}}